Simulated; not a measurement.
{"formula": "CsKSnSe2S", "space_group": "C2/m", "property": "electric field gradients and quadrupole couplings", "method": {"name": "r²SCAN+rVV10", "program": "dft", "known_error": "In our tests on 74 crystals, 83 quadrupole couplings of various elements lay typically 10% from the measured ones, and within 25% four times in five, though small ones can be far off."}, "notes": ["The gradients are for atoms at rest. Vzz is the tensor's principal value of largest size. A coupling is the size of eQVzz/h, for the isotope's tabulated quadrupole moment Q (Stone, IAEA, INDC(NDS)-0833, 2021). A site's number counts its element's sites in the structure's order.", "Spin–orbit coupling is left out, which can move the gradients at and beside Sn. In our tests it moved some heavy elements' by next to nothing, and Bi's in Bi₂Se₃ by over half.", "The remaining notes are on the crystal's structure and ground state.", "The gap in r²SCAN+rVV10 is typically 20 to 30% too narrow, by our tests."], "caution": "Some of these results are doubtful; see the notes after them.", "values": {"sites": {"Cs": {"Vzz_1e21_V_per_m2": 5.17, "asymmetry": 0.23, "isotope": "133Cs", "quadrupole_coupling_size_MHz": 0.429, "highest_NQR_line_MHz": 0.091}, "K": {"Vzz_1e21_V_per_m2": -0.39, "asymmetry": 0.38, "Vzz_axis": "at 38° to its shortest bond (to Se)", "isotope": "39K", "quadrupole_coupling_size_MHz": 0.573, "highest_NQR_line_MHz": 0.293}, "Sn": {"Vzz_1e21_V_per_m2": -12.8, "asymmetry": 0.93}, "Se1": {"Vzz_1e21_V_per_m2": 38.3, "asymmetry": 0.11}, "Se2": {"Vzz_1e21_V_per_m2": 37.8, "asymmetry": 0.06}, "S": {"Vzz_1e21_V_per_m2": -12.6, "asymmetry": 0.47, "isotope": "33S", "quadrupole_coupling_size_MHz": 21.1, "highest_NQR_line_MHz": 10.9}}}, "structure": {"cell": {"a": 14.416, "b": 7.131, "c": 10.403, "beta": 128.48}, "sites": [["Cs", "4i", 0.201, 0, 0.8283], ["K", "4i", 0.4164, 0, 0.642], ["Sn", "4i", 0.1278, 0, 0.1962], ["Se", "4i", 0.1221, 0, 0.4277], ["Se", "4i", 0.3231, 0, 0.2588], ["S", "4g", 0, 0.2548, 0]], "relaxed_in": "r²SCAN+rVV10", "starting_structure": "a calculated one from the Open Quantum Materials Database"}, "ground_state": {"method": "r²SCAN+rVV10", "program": "dft", "energy_above_hull_meV_per_atom": 4, "magnetic_order": "none"}, "notes_on_the_results": {"notes": ["Where the asymmetry is near 1, Vzz's sign and axis say little.", "The remaining notes are on the crystal's structure and ground state.", "The crystal's relaxation began in space group P-1 with 12 atoms in the primitive cell, and ended within 0.03 Å of the higher symmetry of space group C2/m."]}, "run_times": {"this_property": ["r²SCAN+rVV10 single point with electric field gradients (12 atoms, 120 k-points): 11 s on 16 vCPUs (AMD EPYC)."]}}